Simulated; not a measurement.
{"formula": "V4AlC2P", "space_group": "P-6m2", "property": "surface energy and work function", "of": {"face": "(1 0 -1 0)", "terminations": ["Al (out of V2Al), with 2 V (out of V2P) at 0.86 Å and 2 C at 1.72 Å beneath it as cut", "P (out of V2P), with 2 V (out of V2Al) at 0.86 Å and 2 C at 1.72 Å beneath it as cut"]}, "method": {"name": "r²SCAN on a slab", "program": "dft", "known_error": "In our r²SCAN tests, work functions were 0.2 eV too low on average and up to 0.7 (37 faces of 16 crystals), and five elements' mean surface energies within 21% of measurement; compounds' are untested."}, "notes": ["The surface stress is rough: in our test on one face of a metal, it went from 0.8 to 1.9 N/m with the mesh and the thickness.", "The cut isn't flat, but goes round some atoms.", "The cut breaks 33.7 V–V (2.78 to 2.97 Å), 11.2 V–C (2.01 to 2.07 Å), 5.6 Al–Al (2.97 Å), 5.6 V–Al (2.74 Å) and 5.6 V–P (2.38 Å) bonds per nm², for the two new faces together.", "The slab's two sides differ, so its energy and stress are their means, and any pair of numbers is in the order of the terminations.", "The slab is bare and stoichiometric. A learned potential (PET-OMat) chose its cut and starting positions, from which r²SCAN relaxed it, with its middle held. A reconstruction may have been missed, and no other thickness was tried."], "values": {"mean_surface_energy_J_per_m2": 2.19, "work_function_eV": [4.28, 4.71], "mean_tensile_surface_stress_averaged_over_directions_N_per_m": 2.5, "outer_atoms_move_out_from_slab_middle_A": [{"Al": -0.2}, {"P": 0.23}]}, "structure": {"cell": {"a": 2.975, "c": 11.959}, "sites": [["V", "2g", 0, 0, 0.3617], ["V", "2h", "1/3", "2/3", 0.1785], ["Al", "1a", 0, 0, 0], ["C", "2i", "2/3", "1/3", 0.2657], ["P", "1d", "1/3", "2/3", 0.5]], "relaxed_in": "r²SCAN", "starting_structure": "a calculated one from the Open Quantum Materials Database", "slab": {"atoms": 32, "thickness_A": 10.3, "surface_cell": {"a": 2.97, "b": 11.96, "gamma": 90.0}}}, "ground_state": {"method": "r²SCAN", "program": "dft", "energy_above_hull_meV_per_atom": 26, "magnetic_order": "none"}, "run_times": {"this_property": ["The learned potential PET-OMat, first guess at the structure, which DFT may not use (8 atoms): 11 s on 4 vCPUs (AMD EPYC).", "The learned potential PET-OMat, screening and relaxations of candidate slabs, 3 runs (at most 112 atoms): from 27 s (1 face) to 3.2 min (13 faces) on 16 vCPUs (AMD EPYC), summing to 5.1 min.", "r²SCAN relaxation in a fixed cell, 2 runs (cell with vacuum, 5 steps): 90 s (32 atoms, 52 k-points) and 2.3 min (40 atoms, 39 k-points) on 16 vCPUs (Intel Xeon).", "r²SCAN relaxation in a fixed cell (8 atoms, 169 k-points, cell with vacuum, 5 steps): 14 s on 4 vCPUs (Intel Xeon).", "r²SCAN single point, 2 runs (95 k-points, cell with vacuum): 27 s (32 atoms) and 2.6 min (40 atoms) on 16 vCPUs.", "r²SCAN single point, 4 runs (8 atoms): from 23 s (361 k-points, cell with vacuum) to 3.2 min (2,470 k-points) on 4 vCPUs (Intel Xeon), summing to 6.0 min.", "Together these used 3.6 vCPU-hours.", "These runs were for 3 cuts of its faces together."]}}